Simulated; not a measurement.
{"formula": "Sb2Te2Se", "space_group": "R-3m", "property": "relaxed structure and ground state", "method": {"name": "r²SCAN0", "program": "dft", "in_general": "The crystal is relaxed with density functional theory in a plane-wave PAW code, using r²SCAN0, a hybrid of r²SCAN with a quarter of exact exchange, with spin. DFT starts from a learned potential's guess (PET-MAD or PET-OMat) where that lies near the starting structure, and from the starting structure too where the guess goes far. A few collinear magnetic orders are tried wherever a moment survives, and the relaxation keeps the starting symmetry unless such an order lowers it. All this is at 0 K, for perfectly ordered crystals, without zero-point energy, spin–orbit coupling, a Hubbard U or long-range dispersion forces. Here r²SCAN relaxes each crystal first and searches its magnetic orders. r²SCAN0 then relaxes it again on a coarser k-mesh, and its energy is corrected to the usual mesh by the change that r²SCAN shows between the two. In HSE06, where we tested it, that leaves an error of about 2 meV per atom in an insulator, and up to 20 in a metal. Where both functionals give a crystal no moments and a gap of over 0.15 eV, and r²SCAN shows that the coarser mesh displaces its structure, that is corrected in the same way.", "caveats": ["r²SCAN0 is meant for wide gaps. In our tests, those that it put under 5 eV were 0.8 eV too wide on average.", "Spin–orbit coupling, which is left out, may narrow this gap. In our tests on 257 tellurides, pooled over methods from PBE and r²SCAN to hybrids and G₀W₀, it took 0.2 eV off the gap in the median, and up to 0.6."]}, "structure": {"cell": {"a": 4.187, "c": 31.539}, "sites": [["Sb", "6c", 0, 0, 0.3901], ["Te", "6c", 0, 0, 0.2226], ["Se", "3a", 0, 0, 0]], "relaxed_in": "r²SCAN0", "starting_structure": "a measured one from the Crystallography Open Database", "before_relaxation": {"space_group": "R-3m", "cell": {"a": 4.188, "c": 29.937}, "sites": [["Sb", "6c", 0, 0, 0.3942], ["Te", "6c", 0, 0, 0.2146], ["Se", "3a", 0, 0, 0]]}}, "values": {"volume_Å3_per_atom": 31.93, "density_g_per_cm3": 6.01, "formation_energy_eV_per_atom": -0.167, "band_gap_eV": 1.16, "least_direct_gap_eV": 1.16, "magnetic_order": "none"}, "measured": ["Measured at 302 K: a = 4.188 Å and c = 29.937 Å (Anderson and Krause, Acta Crystallographica B, 1974; COD 9007591). The relaxed volume is 5.3% larger. In the measured cell, the relaxed fractional coordinates put every atom within 0.24 Å of its measured place."], "notes_on_the_results": {"notes": ["Relaxed Sb₂Te₂Se: space group R-3m, 5 atoms in the primitive cell, 31.93 Å³ per atom, 6.01 g/cm³", "Neighbours: Sb has 3 Te at 2.96 Å and 3 Se at 3.01 Å [SbTe₃Se₃ octahedron]. Te has 3 Sb at 2.96 Å. Se has 6 Sb at 3.01 Å.", "The strongest bonds, judged by their lengths, form layers, and the shortest contact between those is Te–Te at 4.27 Å.", "DFT ends in this structure both from the starting structure and from a learned potential's guess. Those two relaxations were in r²SCAN, from whose result r²SCAN0 went on.", "Formation energy: −0.167 eV per atom, from rhombohedral Sb (space group R-3m), trigonal Te (space group P3_121) and trigonal Se (space group P3_121).", "Magnetism: no moments.", "r²SCAN had relaxed the crystal to 32.34 Å³ per atom.", "Band gap (r²SCAN0): 1.16 eV, direct, at Γ. Spin–orbit coupling, which is left out, may narrow this gap. In our tests on 257 tellurides, pooled over methods from PBE and r²SCAN to hybrids and G₀W₀, it took 0.2 eV off the gap in the median, and up to 0.6. On this structure r²SCAN's gap is 0.42 eV, and direct. r²SCAN0 is meant for wide gaps. In our tests, those that it put under 5 eV were 0.8 eV too wide on average."]}, "run_times": {"this_calculation": ["r²SCAN single point, 4 runs (5 atoms): from 5 s (64 k-points, spin-polarised) to 7 s (392 k-points) on 4 vCPUs (AMD EPYC), summing to 23 s.", "r²SCAN relaxation, 3 runs (5 atoms): from 8 s (100 k-points, 6 steps) to 37 s (338 k-points, 6 steps) on 4 vCPUs (AMD EPYC), summing to 54 s.", "r²SCAN0 relaxation (5 atoms, 50 k-points, 8 steps): 31 s on 16 vCPUs (AMD EPYC).", "r²SCAN single point with band energies, 2 runs (5 atoms, 169 k-points): 6 s (bands at 14 k-points) and 10 s (bands at 88 k-points) on 4 vCPUs (AMD EPYC).", "r²SCAN0 single point (5 atoms, 100 k-points): 10 s on 16 vCPUs (AMD EPYC).", "r²SCAN0 single point with band energies (5 atoms, 100 k-points, bands at 6 k-points): 18 s on 16 vCPUs (AMD EPYC).", "Together these used 22 vCPU-minutes."]}}